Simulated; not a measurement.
{"formula": "Ca6Bi2AsP", "space_group": "P2_1/c", "property": "point defect", "of": {"defect": "Ca vacancy", "site": ["Ca", "4e", 0.3635, 0.1993, 0.0547]}, "method": {"name": "r²SCAN+rVV10 supercell at one k-point, searched from several starting structures in PBEsol, corrected for its size, and set against HSE06's band edges", "program": "VASP 6.6.1, with our DFT code for the band edges and the permittivity, and pydefect 0.10.1 for the correction", "known_error": "This sort of defect wasn't checked systematically, but donors' levels deeper than 0.1 eV were 0.4 eV from measured ones on average, and anion vacancies' 0.6 eV, and localised holes were up to 0.8 eV too deep; formation energies were 0.5 eV off for Schottky and Frenkel pairs, nearly all in halides, and a like calculation of neutral oxygen vacancies was 0.8 eV off."}, "notes": ["Charges from +4 to −2 were calculated, in a supercell of 60 atoms whose images lie 10.9 Å apart. There, at one mean-value k-point, away from Γ, VASP relaxed 53 defect structures with PBEsol, and then, with r²SCAN+rVV10, the best at each charge that the defect held. A relaxation stops, often at its first step in the second functional, once it is predicted to gain under 4 meV more in the first or 8 meV in the second, and that gain is counted. One that runs out of steps may have up to 50 meV left. The size correction (after Kumagai and Oba) uses a static permittivity of 17 to 25 by axis. Of three sites it is on the one that is lowest at a charge of −2, by 0.07 and 0.08 eV in PBEsol. Its other charges were started only there, and on another site its levels may differ.", "The remaining notes are on the crystal's structure and ground state.", "Without spin–orbit coupling, the gap in r²SCAN+rVV10 of a compound of Pb, Bi or Po can be far wider than the real one, as it is in PbTe and Bi₂Te₃.", "With spin–orbit coupling a gap in r²SCAN+rVV10 is usually too narrow, so it needn't be nearer the real one than the gap without."], "caution": "Some of these results are doubtful; see the notes after them.", "structure": {"cell": {"a": 7.514, "b": 7.875, "c": 13.065, "beta": 125.12}, "sites": [["Ca", "4e", 0.1447, 0.0444, 0.2525], ["Ca", "4e", 0.2504, 0.6944, 0.054], ["Ca", "4e", 0.3635, 0.1993, 0.0547], ["Bi", "4e", 0.2678, 0.0653, 0.7499], ["As", "2a", 0, 0, 0], ["P", "2d", 0.5, 0, 0.5]], "relaxed_in": "r²SCAN+rVV10", "starting_structure": "a calculated one from the Alexandria database"}, "values": {"host_band_gap_eV": 1.37, "stable_charges": [3, 2, -1, -2], "transition_levels": [{"charges": "+3/+2", "above_valence_band_eV": 0.0, "below_conduction_band_eV": 1.37}, {"charges": "+2/-1", "above_valence_band_eV": 0.41, "below_conduction_band_eV": 0.96}, {"charges": "-1/-2", "above_valence_band_eV": 0.52, "below_conduction_band_eV": 0.85, "kind": "hole localised at the defect"}], "formation_energy_with_fermi_level_at_valence_band_top_eV": {"+3": 1.75, "+2": 1.76, "+1": 2.63, "0": 2.7, "-1": 2.99, "-2": 3.51}, "formation_energy_with_fermi_level_in_mid_gap_eV": 2.14, "growth_for_these_energies": {"favours_the_defect": "most", "chemical_potentials_from_elements_at_0_K_eV": {"Ca": -1.42}, "in_equilibrium_with": ["the phases into which the crystal would decompose, in its place", "solid Ca₃BiAs from Alexandria", "solid Ca₄As₃ from the Materials Project", "solid Ca₅Bi₄ from our own calculations"]}, "opposite_growth": {"chemical_potentials_from_elements_at_0_K_eV": {"Ca": -1.13}, "in_equilibrium_with": ["the phases into which the crystal would decompose, in its place", "solid Ca₃As₂ from our own calculations", "solid Ca₃BiAs from Alexandria", "solid Ca₅Bi₂As (structure by analogy)"], "adds_to_formation_energy_eV": 0.29}, "unpaired_electrons": {"+3": 1, "+2": 0, "-1": 1, "-2": 0}, "capture_of_a_carrier": {"charge_before": -1, "captures": "electron", "zero_phonon_line_eV": 0.85, "relaxation_energy_eV": 0.36, "mean_phonon_energy_meV": 18, "huang_rhys_factor": 19.7, "classical_barrier_to_nonradiative_capture_eV": 0.17, "emission_peak_if_radiative_eV": 0.49, "emission_width_at_300_K_eV": 0.33}}, "ground_state": {"method": "r²SCAN+rVV10", "program": "our DFT code", "energy_above_hull_meV_per_atom": 6, "magnetic_order": "none"}, "notes_on_the_results": {"notes": ["Aligned by the mean electrostatic potential, HSE06's valence-band top lies 0.14 eV below r²SCAN+rVV10's, and its conduction-band bottom 0.06 eV below r²SCAN+rVV10's, whose gap is 1.28 eV with the supercell's settings. These values leave out spin–orbit coupling, which narrows the ground state's gap by 0.28 eV. Unless it is said below, a deep level stays put while those edges move, so its depth changes by that edge's shift.", "The level (+2/−1) takes more than one electron at once (negative U), and there the charge +1 lies 0.46 eV higher and 0 lies 0.12 eV higher. At the level (−1/−2) the hole is localised on a single Bi (one with 7 Ca neighbours). Its energy is taken from the orbital that it empties, in the distorted cell with that orbital filled, since r²SCAN would spread it out, and moves with the valence-band top from r²SCAN to HSE06.", "At a charge of −2, its nearest P (at first 2.83 Å away) moves about 0.15 Å outwards, its nearest As (at first 2.86 Å away) moves by under 0.05 Å on average, and its nearest Bi (at first 3.22 Å away) moves about 0.1 Å outwards. At a charge of +2, one Bi atom nearby moves 3.5 Å, into the empty site, and then has 1 P at 2.87 Å, 1 As at 3.03 Å and 1 Bi at 3.19 Å. At a charge of +3, with one unpaired electron and 44% of the atoms' spin on one Bi, one Bi atom nearby moves 3.2 Å, into the empty site, and then has 1 P at 2.83 Å, 1 As at 2.95 Å and 1 Bi at 3.13 Å. At a charge of −1 the defect has the localised hole. 49% of its orbital is on one Bi, with 16% on one As and 7% on another Bi, up to 6.0 Å away. The first Bi's 7 bonds to Ca, of 3.16 to 3.71 Å, change by between −0.04 and +0.31 Å. The Bi moves 0.19 Å relative to those neighbours.", "At a charge of 0 it or the atoms near it can rearrange, but the best such structure that was found misses being stable by 0.12 eV where it comes nearest: one Bi atom nearby moves 1.1 Å away from the site, and then has 1 As at 2.97 Å and 5 Ca at 3.15 to 3.42 Å.", "These energies put the crystal 6 meV per atom above its competing phases of other formulas, which is within the functional's error, so it is taken as level with them, which narrows the chemical potentials' range or fixes them.", "At a charge of −1 the defect can capture an electron from the conduction-band bottom, which frees 0.85 eV. The atoms then move, by 5.4 amu^½ Å in mass-weighted distance, and give 0.36 eV to phonons, so the emission peaks at 0.49 eV. Of that relaxation, 0.10 eV is the correction for the cell's size, mostly for the ions' polarisation beyond it. The motion and its forces are only those within the cell. By the forces that set off that motion, the phonons' mean energy is 18 meV, and so the Huang–Rhys factor is 20. That makes the band 0.19 eV wide at half its height in the cold, and 0.33 eV at 300 K. The two states' parabolas cross 0.17 eV up, which is the classical barrier to capture without light. Any error in HSE06's gap passes into these energies. Stiff modes rule the phonons' mean energy, so the Huang–Rhys factor is a lower bound. In our tests in GaN, this method's emission peaks were 0.15 to 0.9 eV too low.", "At a charge of +4, +2 and 0 at least one starting structure didn't settle, or rearranged the whole cell, and is left out. At a charge of 0 or above, the vacancy's holes can bond the anions around it in many ways. So further starting structures brought those anions together, or moved one towards the empty site. The most promising new structures, if any, were also relaxed in r²SCAN+rVV10, and count where it finds them clearly lower. A still lower one isn't ruled out. That near the valence-band top, and at so high a charge, (+3/+2) may not lie in the gap at all, given the error of the correction for the cell's size.", "The level (+3/+2) lies inside r²SCAN's own valence band, and would leave the gap if it moved with that edge to HSE06's. At a charge of +2 and +3 it has in effect become Bi on Ca's site beside a vacancy of Bi. No barrier to that change was calculated, so a plain vacancy may persist, with other levels. Only the nearest neighbours are listed, so longer bonds may be left out."]}, "run_times": {"this_property": ["Our DFT code, r²SCAN single point (20 atoms, 18 k-points): 19 s on 4 vCPUs (AMD EPYC).", "Our DFT code, r²SCAN single point (20 atoms, 72 k-points): 20 s on 16 vCPUs (AMD EPYC).", "Our DFT code, r²SCAN single point with band energies (20 atoms, 18 k-points, bands at 53 k-points): 23 s on 16 vCPUs (AMD EPYC).", "Our DFT code, r²SCAN single point with band energies (20 atoms, 18 k-points, bands at 5 k-points): 26 s on 4 vCPUs (AMD EPYC).", "Our DFT code, HSE06 single point (20 atoms, 24 k-points): 3.4 min on 32 vCPUs (Intel Xeon).", "Our DFT code, r²SCAN single point with band energies (20 atoms, 36 k-points, bands at 4 k-points): 7 s on 16 vCPUs (AMD EPYC).", "Our DFT code, r²SCAN DFPT Γ-point phonons, permittivity and Born charges with their ground state (20 atoms, 36 k-points, further k-points of its own for the field's response): 4.8 min on 16 vCPUs (Intel Xeon).", "pydefect, finite-size charge corrections, 57 runs: 1 to 7 s each on 4 vCPUs, summing to 2.4 min.", "Its runs, timed or not, include those on the perfect crystal, and any on an element, but not those behind its hull of competing phases."]}}